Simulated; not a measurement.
{"formula": "CoTiO3", "space_group": "R-3", "property": "relaxed structure and ground state", "method": {"name": "LAK", "program": "VASP 6.6.1", "in_general": "The crystal is relaxed with density functional theory in VASP, a plane-wave PAW code, using LAK, a meta-GGA functional, with spin. DFT starts from a learned potential's guess (PET-MAD or PET-OMat) where that lies near the starting structure, and from the starting structure too where the guess goes far. A few collinear magnetic orders are tried wherever a moment survives, and the relaxation keeps the starting symmetry unless such an order lowers it. All this is at 0 K, for perfectly ordered crystals, without zero-point energy, spin–orbit coupling, a Hubbard U or long-range dispersion forces. VASP gives the energies, forces and stresses, and our own optimiser moves the atoms and the cell, with the stress corrected for the finite cutoff."}, "structure": {"cell": {"a": 5.098, "c": 14.005}, "sites": [["Co", "6c", 0, 0, 0.144], ["Ti", "6c", 0, 0, 0.3554], ["O", "18f", 0.0175, 0.3705, 0.9206]], "relaxed_in": "LAK", "starting_structure": "a measured one from the Crystallography Open Database", "before_relaxation": {"space_group": "R-3", "cell": {"a": 5.065, "c": 13.92}, "sites": [["Co", "6c", 0, 0, 0.1451], ["Ti", "6c", 0, 0, 0.3535], ["O", "18f", 0.0203, 0.3777, 0.9217]]}}, "values": {"volume_Å3_per_atom": 10.51, "density_g_per_cm3": 4.89, "formation_energy_eV_per_atom": -2.565, "band_gap_eV": 1.52, "least_direct_gap_eV": 1.59, "magnetic_order": "antiferromagnetic", "net_spin_moment_μB_per_formula_unit": 0.0, "largest_atomic_spin_moment_μB": 2.58}, "measured": ["Measured at an unlisted temperature: a = 5.065 Å and c = 13.920 Å (Newnham et al., Acta Crystallographica 17, 240, 1964; COD 2310633). The relaxed volume is 1.9% larger. In the measured cell, the relaxed fractional coordinates put every atom within 0.04 Å of its measured place."], "notes_on_the_results": {"notes": ["Relaxed CoTiO₃: space group R-3, 10 atoms in the primitive cell, 10.51 Å³ per atom, 4.89 g/cm³", "Neighbours: Co has 6 O (3 at 2.06 and 3 at 2.19 Å) [CoO₆ octahedron, angles 76 to 102°]. Ti has 6 O (3 at 1.88 and 3 at 2.11 Å) [TiO₆ octahedron, uneven bonds, angles 80 to 103°]. O has 2 Ti at 1.88 and 2.11 Å and 2 Co at 2.06 and 2.19 Å. The shortest Co–Ti distance is 2.96 Å, Ti–Ti 3.01 Å and Co–Co 3.01 Å.", "Formation energy: −2.565 eV per atom, from ferromagnetic fcc Co (space group Fm-3m; LAK puts this form 66 meV per atom lower than hcp Co), ω-Ti (space group P6/mmm, ferrimagnetic in LAK, unlike the real metal; LAK puts this form 16 meV per atom lower than hcp Ti) and O₂ molecules.", "Magnetism: antiferromagnetic, with no net moment. Spins are parallel out to 3.01 Å, and opposed in all of the Co–Co pairs at 4.03 Å and in none at 5.10 Å. The moments within atomic spheres, whose radii are about 0.4 of each atom's shortest bond and so grow with it, are Co ±2.58, Ti ±0.04, O ±0.07 μB.", "This is the lowest state found from 11 collinear starts. On the structure relaxed from parallel spins, rougher runs with fewer k-points give the states these energies in meV per Co, by the share of Co–Co pairs that are opposed: this order (none at 3.01 Å and all at 4.02 Å), −2.6; parallel, 0; 1/3 at 3.01 Å and none at 4.02 Å, +6.1; 1/3 at 3.01 Å and all at 4.02 Å, +10.5; all at 3.01 Å and all at 4.02 Å, +22. With each relaxed and with the full k-points, this state lies 3.1 meV per Co below parallel spins. The list leaves out further states, from +14.6 up.", "Band gap (LAK): 1.52 eV, indirect. The least direct gap is 1.59 eV. That is in the zone of the magnetic cell, which is twice as large as the crystal's primitive cell and folds its bands."]}, "run_times": {"this_calculation": ["VASP, LAK single point, 7 runs (light settings): from 85 s (10 atoms, 50 k-points) to 7.8 min (20 atoms, 25 k-points, spin-polarised) on 4 vCPUs (AMD EPYC), summing to 24 min.", "VASP, LAK single point, 8 runs (spin-polarised): from 6.3 min (10 atoms, 6×6×6 k-mesh) to 29 min (40 atoms, 16 k-points, light settings) on 16 vCPUs, summing to 1.8 h.", "The learned potential PET-OMat, finite-difference Hessian to precondition DFT's relaxation, 2 runs: 7 s (10 atoms) and 12 s (20 atoms) on 4 vCPUs (AMD EPYC).", "VASP, LAK relaxation, 2 runs (spin-polarised, 4 steps): 5.1 min (10 atoms, 4×4×4 k-mesh) and 17 min (20 atoms, 32 k-points) on 16 vCPUs (AMD EPYC).", "VASP, LAK single point with band energies (20 atoms, 108 k-points, bands at 80 k-points, spin-polarised): 24 min on 16 vCPUs (AMD EPYC).", "Together these used 43 vCPU-hours."]}}